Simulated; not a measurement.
{"formula": "KYMnSe3", "space_group": "Cmcm", "property": "band gap", "method": {"name": "HSE06, without phonons or spin–orbit coupling", "program": "dft", "known_error": "In our tests on eight chalcogenides of divalent manganese, HSE06 missed the measured gap by 0.3 eV on average, and was about 1 eV too narrow in the one oxide."}, "notes": ["Whether the gap is direct is judged in the zone of the magnetic cell, which is twice as large as the crystal's primitive cell and folds its bands.", "Excitations within a partly filled d shell can absorb light far below this gap.", "The remaining notes are on the crystal's structure and ground state.", "r²SCAN+rVV10 can choose the wrong magnetic order, or give one to a crystal that really has none."], "structure": {"cell": {"a": 4.143, "b": 14.411, "c": 10.968}, "sites": [["K", "4c", 0, 0.2551, 0.25], ["Y", "4a", 0, 0, 0], ["Mn", "4c", 0, 0.5372, 0.25], ["Se", "4c", 0, 0.9344, 0.25], ["Se", "8f", 0, 0.3701, 0.5604]], "relaxed_in": "r²SCAN+rVV10", "starting_structure": "a calculated one from the Alexandria database"}, "values": {"band_gap_eV": 2.87, "gap_type": "indirect", "least_direct_gap_eV": 2.99}, "ground_state": {"method": "r²SCAN+rVV10", "program": "dft", "energy_above_hull_meV_per_atom": 24, "band_gap_eV": 2.04, "magnetic_order": "antiferromagnetic"}, "run_times": {"this_property": ["HSE06 single point with band energies (24 atoms, 12 k-points, bands at 8 k-points, spin-polarised): 3.1 min on 32 vCPUs (Intel Xeon)."]}}